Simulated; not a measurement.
{"formula": "LiMg2OsH7", "space_group": "P6_3/mmc", "property": "relaxed structure and formation energy", "method": {"name": "r²SCAN", "program": "dft", "known_error": "On compounds other than oxides and halides in our tests, it missed measured formation enthalpies by 0.06 eV per atom and volumes by 1.6% on average. Its competing phases and elements may have used any of our builds. Put on one zero, their energies agreed within 0.13 meV per atom in nine of ten, but about one magnetic run in fifty ended in another state."}, "notes": ["A learned potential took the relaxation's first steps, and DFT finished it. No distortion of lower symmetry was looked for, except any that an order of spins or orbitals brings, so the crystal may be unstable against one.", "The values with spin–orbit coupling rest on a further run, with no atom moved. All the others leave it out.", "The hull is built from a list of measured and predicted phases of these elements, in the same method. Most of those were relaxed by a learned potential and then loosely by DFT, which in a few left the potential's cell as it was.", "In our tests the cohesive energies of 22 transition metals missed by 0.4 eV per atom on average, and a compound carries its elements' errors in proportion.", "The formation energy leaves out zero-point energy, which matters with so much hydrogen.", "A label such as H1 counts that element's sites, in the structure's order.", "The formation energy is relative to bcc Li, hcp Mg, hcp Os and H₂ molecules.", "Our list of phases has no other structure of this formula, so none was compared.", "The relaxed crystal is itself among the listed phases, one from the Materials Project.", "The gap in r²SCAN is typically 20 to 30% too narrow, by our tests.", "With spin–orbit coupling a gap in r²SCAN is usually too narrow, so it needn't be nearer the real one than the gap without."], "values": {"formation_energy_eV_per_atom": -0.415, "energy_above_hull_meV_per_atom": 0, "cohesive_energy_eV_per_atom": 3.09, "band_gap_eV": 3.73, "gap_is_direct": true, "least_direct_gap_eV": 3.73, "density_g_per_cm3": 4.12, "volume_Å3_per_atom": 9.26, "magnetic_order": "none", "formation_energy_with_spin_orbit_eV_per_atom": -0.41, "band_gap_with_spin_orbit_eV": 3.61, "least_direct_gap_with_spin_orbit_eV": 3.61, "dimensions_of_bonding": 3, "is_polar": false, "nearest_neighbours_Å": {"Os–H": 1.69, "Mg–H": 1.85, "Li–H": 2.12}, "neighbours": {"Li": "6 H at 2.12 Å [distorted LiH₆ trigonal prism]", "Mg": "10 H (1 at 1.85, 3 at 2.29 and 6 at 2.36 Å)", "Os": "6 H at 1.69 Å [OsH₆ octahedron]", "H1": "2 Mg at 1.85 Å (180° apart)", "H2": "1 Os at 1.69 Å, 1 Li at 2.12 Å and 3 Mg (1 at 2.29 and 2 at 2.36 Å)"}, "shortest_distances_of_other_pairs_Å": {"Li–Os": 2.67, "Mg–Os": 2.83, "Mg–Mg": 3.16, "Li–Mg": 3.28}, "lowest_mixture_of_other_formulas": [{"formula": "LiMg4Os2H13", "space_group": "P6_3/mmc", "share_of_atoms": 0.909, "formation_energy_eV_per_atom": -0.41, "structure_is_from": "the Materials Project"}, {"formula": "LiH", "space_group": "Fm-3m", "share_of_atoms": 0.091, "formation_energy_eV_per_atom": -0.468, "structure_is_from": "the Materials Project"}], "energy_above_that_mixture_meV_per_atom": 0}, "structure": {"cell": {"a": 4.696, "c": 10.666}, "sites": [["Li", "2b", 0, 0, 0.25], ["Mg", "4f", "1/3", "2/3", 0.0761], ["Os", "2a", 0, 0, 0], ["H", "2c", "1/3", "2/3", 0.25], ["H", "12k", 0.1656, 0.3312, 0.5963]], "relaxed_in": "r²SCAN", "before_relaxation": {"source": "a calculated one from the Materials Project", "space_group": "P6_3/mmc", "cell": {"a": 4.716, "c": 10.786}, "sites": [["Li", "2b", 0, 0, 0.25], ["Mg", "4f", "1/3", "2/3", 0.0759], ["Os", "2a", 0, 0, 0], ["H", "2c", "1/3", "2/3", 0.25], ["H", "12k", 0.1667, 0.3334, 0.5953]]}}, "notes_on_the_results": {"notes": ["Through its 6 H, Li shares faces with 2 Os, edges with 6 Mg, and corners with 6 Mg. Through its 10 H, Mg shares faces with 3 Mg and 3 Os, edges with 3 Li, and corners with 3 Li and 7 Mg. Through its 6 H, Os shares faces with 2 Li and 6 Mg.", "No moments survive from a start with parallel spins.", "The band gap is direct, at M."]}, "run_times": {"relaxation_and_ground_state": ["The learned potential PET-MAD, first guess at the structure, which DFT may not use (22 atoms): 16 s on 4 vCPUs (AMD EPYC).", "r²SCAN single point, 3 runs (22 atoms): from 5 s (50 k-points) to 9 s (75 k-points, spin-polarised) on 4 vCPUs (AMD EPYC), summing to 21 s.", "r²SCAN relaxation (22 atoms, 75 k-points, 5 steps): 8 s on 4 vCPUs (AMD EPYC).", "r²SCAN single point with band energies (22 atoms, 75 k-points, bands at 45 k-points): 5 s on 16 vCPUs (AMD EPYC).", "r²SCAN single point with band energies (22 atoms, 75 k-points, bands at 17 k-points): 7 s on 4 vCPUs (AMD EPYC).", "r²SCAN+SOC single point with band energies, 2 runs (22 atoms, 50 k-points): 5 s (bands at 7 k-points) and 6 s (with a search for the band edges over many further k-points) on 16 vCPUs (AMD EPYC).", "Together these used 7.7 vCPU-minutes."]}}